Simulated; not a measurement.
{"formula": "Zn2SnO4", "space_group": "Imma", "property": "Mössbauer parameters", "of": {"nucleus": "119Sn"}, "method": {"name": "r²SCAN", "program": "dft", "known_error": "In our tests its isomer shifts missed 27 measured ones by 0.12 mm/s on average, and its splittings were typically a quarter off, and too large for tin(II)."}, "notes": ["The parameters are for atoms at rest. Velocities are for the γ ray of 23.87 keV. The splitting has the sign of eQVzz, for the excited level's tabulated quadrupole moment Q of −132 mb (Stone, IAEA, INDC(NDS)-0833, 2021).", "The isomer shift is against CaSnO₃ or SnO₂, from the density at the nucleus by a straight line that is fitted to the measured shifts of 27 sites. How well it ranks similar crystals hasn't been tested.", "Spin–orbit coupling is left out, which can move the gradients at and beside Sn. In our tests it moved some heavy elements' by next to nothing, and Bi's in Bi₂Se₃ by over half.", "The remaining notes are on the crystal's structure and ground state.", "The gap of an oxide of Zn, Cd, In or tetravalent Sn in r²SCAN is often half the real one."], "caution": "The crystal's structure or ground state is in some doubt; see the notes after the results.", "structure": {"cell": {"a": 5.996, "b": 6.236, "c": 8.672}, "sites": [["Zn", "4c", 0.25, 0.25, 0.25], ["Zn", "4e", 0, 0.25, 0.641], ["Sn", "4a", 0, 0, 0], ["O", "8h", 0, 0.0168, 0.2348], ["O", "8i", 0.2332, 0.25, 0.0008]], "relaxed_in": "r²SCAN", "starting_structure": "a calculated one from the Materials Project"}, "values": {"sites": {"Sn": {"isomer_shift_mm_per_s": 0.26, "quadrupole_splitting_mm_per_s": 0.78, "Vzz_1e21_V_per_m2": -8.66, "asymmetry": 0.76, "Vzz_axis": "along c (towards a neighbouring O)"}}}, "ground_state": {"method": "r²SCAN", "program": "dft", "energy_above_hull_meV_per_atom": 19, "magnetic_order": "none"}, "notes_on_the_results": {"notes": ["By Löwdin's projections, Sn's valence shell holds 0.86 s and 1.53 p electrons, of which the p orbital along the axis of Vzz holds 0.52 electrons, and the two across it 0.50 each on average. These counts move charge from anions to cations, so they compare only between sites with like neighbours, and to about 0.03 electron. In our tests an imbalance of under 0.2 electron followed the gradient poorly. In a few test crystals an s electron was worth about +3.6 mm/s of shift, and a p electron −0.4.", "The remaining notes are on the crystal's structure and ground state.", "Learned potentials relaxed some other structures of this formula and put them higher, and DFT didn't calculate them, so one may still be lower."]}, "run_times": {"this_property": ["r²SCAN single point with electric field gradients (14 atoms, 288 k-points): 14 s on 4 vCPUs (AMD EPYC).", "r²SCAN single point (14 atoms, 288 k-points): 19 s on 4 vCPUs (AMD EPYC).", "Together these used 2.2 vCPU-minutes."]}}